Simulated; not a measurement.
{"material": "amorphous Sn₅₃In₄₇ oxide", "nominal_atomic_percent": {"In": 17.0, "O": 63.83, "Sn": 19.17}, "how_its_cells_were_made": "The learned potential PET-MAD-S 1.6 cooled 6 melts of about 100 atoms (starting temperature 3300 to 3800 K) at 73 to 230 K/ps, with its pressure corrected to DFT's, to 45% of their starting temperature, and then to 300 K in a few ps. VASP, in r²SCAN+rVV10 without spin, then relaxed each glass's atoms and volume at 0 K. Springs kept the hot anions from pairing. So fast a quench leaves more disorder than a real glass has, and the composition may really crystallise or unmix.", "cell": "Number 3 of 6. One cell's values scatter about the glass's.", "atoms_in_the_cell": {"In": 16, "O": 62, "Sn": 19}, "structure": {"method": "A learned potential's quench, last relaxed in r²SCAN+rVV10 by our DFT code.", "cubic_cell_side_angstrom": 10.666, "positions_angstrom": {"In": [[1.04, 10.29, 7.18], [10.06, 8.05, 1.0], [9.95, 4.66, 6.23], [9.32, 1.15, 0.97], [2.61, 6.75, 6.12], [4.02, 5.12, 8.56], [3.32, 10.43, 4.89], [6.91, 8.86, 10.14], [5.49, 8.15, 6.69], [8.63, 6.39, 3.62], [4.26, 0.53, 8.63], [7.45, 6.0, 8.99], [1.3, 5.09, 3.15], [6.41, 2.71, 9.84], [6.23, 0.74, 6.06], [3.4, 2.87, 0.55]], "O": [[2.52, 9.98, 8.6], [9.48, 8.58, 2.97], [2.3, 3.63, 4.24], [3.22, 4.73, 6.71], [2.83, 2.0, 7.93], [7.71, 4.33, 10.24], [0.49, 1.52, 2.36], [4.91, 4.13, 10.31], [6.35, 5.27, 2.48], [6.16, 6.87, 10.37], [8.11, 0.36, 7.07], [4.97, 9.39, 9.56], [4.08, 9.67, 3.09], [10.06, 2.77, 10.04], [1.88, 8.93, 5.8], [4.06, 1.86, 5.17], [6.13, 0.28, 3.81], [1.29, 7.08, 1.56], [8.4, 3.49, 7.31], [2.31, 4.15, 9.64], [3.52, 6.43, 10.45], [6.99, 7.68, 3.23], [9.56, 2.67, 4.76], [3.37, 1.46, 2.28], [6.7, 2.54, 5.29], [9.38, 7.63, 5.41], [3.61, 4.38, 2.0], [1.99, 1.52, 10.52], [6.53, 6.44, 5.8], [8.7, 3.01, 1.82], [3.87, 7.24, 7.89], [8.87, 6.1, 7.54], [0.82, 4.35, 1.28], [4.24, 7.61, 5.05], [10.38, 5.41, 4.34], [7.94, 1.16, 9.97], [0.79, 6.28, 6.95], [8.86, 7.84, 9.98], [4.62, 10.16, 6.59], [1.56, 1.06, 5.46], [10.54, 10.13, 0.63], [7.14, 8.35, 8.0], [1.35, 7.53, 9.56], [0.0, 1.05, 8.25], [10.1, 10.15, 5.31], [10.44, 5.52, 9.79], [9.26, 6.11, 1.64], [7.08, 9.34, 5.4], [4.33, 6.96, 2.35], [1.43, 9.65, 3.15], [5.0, 4.6, 4.74], [5.92, 2.5, 2.54], [4.95, 1.36, 0.09], [1.82, 7.04, 4.02], [8.67, 0.68, 3.12], [0.72, 3.38, 7.1], [10.18, 8.96, 7.81], [5.83, 1.77, 8.03], [7.9, 4.63, 4.54], [2.81, 9.3, 0.75], [6.0, 4.77, 7.97], [6.82, 9.95, 1.37]], "Sn": [[1.58, 5.77, 0.01], [5.53, 6.46, 3.97], [6.62, 4.39, 6.12], [10.55, 1.1, 4.21], [5.15, 5.67, 0.99], [1.14, 2.58, 8.97], [10.38, 7.07, 8.42], [1.64, 0.21, 1.37], [8.57, 9.06, 6.66], [4.24, 3.16, 3.57], [9.45, 4.41, 0.57], [5.22, 0.5, 2.01], [2.48, 2.91, 6.14], [0.3, 8.45, 4.5], [7.57, 9.58, 3.37], [8.83, 1.78, 8.24], [3.23, 8.37, 9.54], [2.81, 8.19, 2.51], [7.81, 2.76, 3.61]]}}, "density": {"method": "The volume that VASP's r²SCAN+rVV10 gave after the learned potential's quench.", "known_error": "It was 4% from the measured density (root mean square) in 45 oxide glasses and dense films.", "g_per_cm3": 6.96}, "thermal_conductivity": {"method": "Calculated by the harmonic theory of Allen and Feldman, in r²SCAN+rVV10 without spin, by our plane-wave PAW DFT code. That relaxed the cell's atoms again at its volume, to 0.003 eV/Å, and found its force constants by perturbation theory, at 500 eV and Γ. They were interpolated to 4×4×4 wavevectors, with the long-ranged forces of the Born charges. A mode's diffusivity sums its couplings to the others by the heat flux, and we gave that sum's delta function a Gaussian's standard deviation of 1.1 meV, which is four spacings of the lower half of the modes. The modes have Bose–Einstein statistics, and the structure is frozen at every temperature. Anharmonicity, the long free paths of sound waves, any electrons' heat and a film's interfaces are left out.", "known_error": "It usually reads low, and it failed its check on films. For about 55 bulk oxide glasses at room temperature, it gave a median 0.8 of the measured value, and 0.65 to 1.1 for eight in ten. About a quarter of those were measured as diffusivities, which we multiplied by our own heat capacities. For 19 oxide and nitride films the median was 0.8 too, but that range was 0.5 to 1.6, and it predicted the changes between one laboratory's films no better than assuming none. In–Zn and In–Ga–Zn oxides read 0.45 to 0.75, and no oxide of Hf or Zr could be checked. Other temperatures are nearly unchecked, and the cold values can be much lower still, as Si₃N₄'s was at 100 K.", "at_300_k_w_per_m_k": 0.862, "along_x_y_and_z_at_300_k_w_per_m_k": [0.852, 0.86, 0.874], "by_temperature_w_per_m_k": {"100 K": 0.46, "150 K": 0.618, "200 K": 0.73, "250 K": 0.808, "300 K": 0.862, "400 K": 0.927, "500 K": 0.963, "600 K": 0.984}}, "dielectric_response": {"method": "Perturbation theory in r²SCAN+rVV10 by our DFT code, on a shifted 2×2×2 mesh, with the ions' part from the harmonic modes at Γ. One soft mode can dominate that part in a cell.", "known_error": "These weren't themselves checked against measurements. In 356 oxide cells both constants were a median 2% above those of a method in VASP, whose static constant erred by about 25% against measured oxides. That one was 1.6 to 1.8 times too high for five of nine films with much La or Zr, and only 0.4 to 0.6 of the four highest measured constants, those of Nb₂O₅, SrTa₂O₆, LaLuO₃ and a bismuth borate.", "electronic_dielectric_constant": 4.54, "static_dielectric_constant": 16.5, "mean_born_charges_e": {"In": 3.4, "O": -2.14, "Sn": 4.13}}, "notes_on_the_results": {"remarks": ["1 of the 6 melts showed Bragg peaks at first, and ended amorphous only when cooled again, faster."]}, "run_times": ["r²SCAN+rVV10 relaxation, perturbation theory with a field and Allen–Feldman sums in our DFT code (97 atoms): 597 s on 16 vCPUs (AMD EPYC)."]}